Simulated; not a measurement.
{"material": "amorphous Si₀.₇Mg₀.₃O₁.₇ on monolayer MoS₂", "family": "amorphous insulators on monolayer channels", "design": {"channel": "MoS2", "host": "Si", "guest": "Mg", "share": 0.3, "nitrogen": 0}, "what": "one periodic stack of amorphous Si₀.₇Mg₀.₃O₁.₇ and monolayer MoS₂, with two interfaces", "formula": "Mg15Mo12H8O89S24Si35", "method": "A stack is periodic, with one perfect trigonal prismatic sheet of 12 formula units between the two faces of a film of the insulator. The film was melted and quenched alone by the learned potential PET-MAD, with every mass set to 25 u, and four hydrogens on each face, which extra anions balance (two H₂O in an oxide). Restraints kept it within 21 Å, the anions apart, and each hydrogen on an anion near its face. That potential, with D3's dispersion, laid the sheet on the film and set the stack's height. Then r²SCAN+rVV10 relaxed its atoms for up to about eight steps at Γ, and r²SCAN at one other k-point lined up the sheet and the film's middle by the potentials at their atoms. The insulator's edges are medians over 6 cells of the glass alone, which PET-MAD quenched and r²SCAN relaxed. They are from PBE0 with 1/ε∞ of exact exchange, in one snapshot of PET-MAD's zero-point and 300 K vibrations. The sheet is cut from the 2H crystal, as r²SCAN+rVV10 relaxes that. Its edges are the free sheet's in HSE06, each moved as spin–orbit coupling moves r²SCAN's. The code is our DFT code, but for the crystal, the spin–orbit shifts and the glass's ε∞, which are VASP's.", "check_against_measurements": {"summary": "This method failed its check, against 20 barriers for holes by photoemission on MoS₂ and WS₂ of one or more layers. A change of insulator was 1.31 eV off (root mean square), where 0.5 was allowed and predicting no change gives 1.28. The values were 1.0 eV off, and the worst, one each of TiO₂ and ZnO, 2.5 eV. Three changes of channel on silica were 0.95 eV off, against 0.57. Six conduction edges by internal photoemission were from 0.4 eV too low to 1.4 eV too high. These figures are from before hydrogen was tethered to the anions in the melt. The channel's gap, which the barrier for electrons subtracts, is unchecked, as are the density, the permittivity and the bonds.", "properties": {}}, "caveats": ["The barriers rest on the dipoles of the film's faces, which the potential and the assumed amount of hydrogen set, and the standard errors leave that out. The potential feels no long-range field, and nothing keeps a film unpolarised. So a stack's barriers are for the film's middle, between faces whose own can differ by 2 eV. An insulator that is grown on a sheet may meet it quite differently, and its screening of the sheet's gap isn't included.", "A stack has a gap if r²SCAN gives it over 0.3 eV at its one k-point. The others are averaged in, and the mean is unsound if they are the majority.", "By our own rule, a cell is partly crystallised if its cations' strongest Bragg peak is over half a perfect crystal's. Glassy ones have 0.15 to 0.4 of it, and some lie between.", "The hybrid's gaps of these glasses can miss those of real films by about 2 eV either way. Silica's is 9.9 eV against a measured 8.9 (Afanas'ev and Stesmans, 2000).", "The quick quench leaves defects in some films, such as molecules of water, or silicon with under four anions."], "against_photoemission": "This very pair wasn't compared. In the check's SiO₂ on monolayer MoS₂, the insulator's conduction edge over the channel's valence edge is 1.41 eV above one group's measured value. In the check's SiO₂ on multilayer MoS₂, the insulator's conduction edge over the channel's valence edge is 0.97 eV above one group's measured value. This design may miss by another amount.", "this_stack": {"electron_barrier_ev": 2.826, "hole_barrier_ev": 3.529, "r2scan_gap_at_one_k_point_ev": 2.122}, "mean_of_all_stacks": {"electron_barrier_ev": 2.945, "hole_barrier_ev": 3.411, "percent_with_a_gap": 100.0}, "partly_crystallised": false, "strongest_bragg_peak_of_the_cations": 0.189, "closest_pair_across_without_hydrogen": {"atoms": "S–O", "angstrom": 2.82}, "hydrogens_on_no_anion": 0, "oxygens_with_two_or_more_hydrogens": 1, "silicons_with_under_four_anions": 0, "quench_ps": 14.4, "structure_from_learned_potential": {"lattice_angstrom": [[11.0, 0.0, 0.0], [-5.5, 9.526, 0.0], [0.0, 0.0, 26.845]], "sites_fractional": [["Mo", 0.1986, 0.6849, 0.0641], ["S", 0.8645, 0.3518, 0.0055], ["S", 0.8656, 0.3507, 0.1215], ["Mo", 0.3652, 0.0181, 0.0635], ["S", 0.0321, 0.6846, 0.0059], ["S", 0.0319, 0.6859, 0.1217], ["Mo", 0.2, 0.1849, 0.0623], ["S", 0.8652, 0.8506, 0.0057], ["S", 0.8674, 0.8535, 0.1216], ["Mo", 0.3655, 0.5187, 0.0642], ["S", 0.0322, 0.1857, 0.0046], ["S", 0.0359, 0.1884, 0.1193], ["Mo", 0.5325, 0.8522, 0.0646], ["S", 0.1986, 0.5189, 0.0064], ["S", 0.1977, 0.5178, 0.1219], ["Mo", 0.5321, 0.3508, 0.0638], ["S", 0.1991, 0.0169, 0.0051], ["S", 0.1986, 0.0192, 0.121], ["Mo", 0.6999, 0.6855, 0.0646], ["S", 0.3674, 0.3539, 0.0055], ["S", 0.3647, 0.3505, 0.1213], ["Mo", 0.8661, 0.0188, 0.063], ["S", 0.5345, 0.687, 0.0075], ["S", 0.5324, 0.6854, 0.1226], ["Mo", 0.6988, 0.1855, 0.0636], ["S", 0.366, 0.8508, 0.0062], ["S", 0.365, 0.8526, 0.122], ["Mo", 0.8653, 0.5174, 0.064], ["S", 0.5318, 0.1847, 0.0057], ["S", 0.5316, 0.1844, 0.1215], ["Mo", 0.0325, 0.852, 0.0634], ["S", 0.699, 0.5185, 0.0065], ["S", 0.6982, 0.5172, 0.122], ["Mo", 0.0316, 0.3525, 0.063], ["S", 0.6977, 0.0179, 0.0059], ["S", 0.7004, 0.0204, 0.1216], ["Mg", 0.7178, 0.9692, 0.4581], ["Si", 0.8985, 0.2851, 0.5935], ["Si", 0.2838, 0.5943, 0.3746], ["O", 0.1178, 0.1911, 0.543], ["Mg", 0.0084, 0.0507, 0.3783], ["Si", 0.1685, 0.3507, 0.5446], ["Si", 0.3907, 0.0628, 0.4942], ["Si", 0.3351, 0.1867, 0.4063], ["O", 0.8367, 0.9555, 0.6895], ["O", 0.5006, 0.7249, 0.5823], ["O", 0.232, 0.6883, 0.7347], ["O", 0.2253, 0.1072, 0.3611], ["Si", 0.6292, 0.6493, 0.4659], ["Mg", 0.0446, 0.6872, 0.7576], ["Si", 0.1254, 0.755, 0.6146], ["O", 0.9709, 0.6049, 0.4041], ["O", 0.416, 0.0642, 0.7163], ["O", 0.602, 0.5941, 0.9006], ["O", 0.0403, 0.8501, 0.4749], ["Si", 0.0299, 0.725, 0.3576], ["O", 0.9753, 0.8305, 0.3797], ["Mg", 0.3309, 0.4663, 0.2826], ["O", 0.567, 0.545, 0.6123], ["O", 0.1237, 0.0998, 0.7662], ["O", 0.2853, 0.3918, 0.8474], ["O", 0.74, 0.6627, 0.264], ["O", 0.4093, 0.9163, 0.7952], ["O", 0.3935, 0.1183, 0.8139], ["O", 0.1129, 0.4405, 0.7855], ["O", 0.7987, 0.0603, 0.8049], ["O", 0.218, 0.64, 0.4198], ["Mg", 0.3252, 0.7431, 0.6683], ["Mg", 0.1809, 0.1366, 0.6905], ["O", 0.1492, 0.3045, 0.2638], ["O", 0.6591, 0.7457, 0.3425], ["Si", 0.8129, 0.8189, 0.7202], ["O", 0.9609, 0.8339, 0.7442], ["O", 0.0511, 0.0459, 0.6346], ["O", 0.5509, 0.1, 0.503], ["Si", 0.0666, 0.5747, 0.4448], ["Si", 0.8801, 0.4949, 0.6628], ["O", 0.3751, 0.6082, 0.9153], ["O", 0.2415, 0.7125, 0.6], ["O", 0.2375, 0.0188, 0.2602], ["O", 0.3641, 0.075, 0.4349], ["Si", 0.8914, 0.0083, 0.6324], ["Si", 0.6399, 0.5317, 0.6631], ["O", 0.1014, 0.4621, 0.8823], ["O", 0.7168, 0.8054, 0.7675], ["O", 0.6858, 0.7152, 0.52], ["O", 0.9823, 0.0424, 0.3064], ["O", 0.7482, 0.686, 0.6843], ["Si", 0.8952, 0.2717, 0.4181], ["Si", 0.3334, 0.4222, 0.4523], ["O", 0.3053, 0.4377, 0.5818], ["O", 0.9972, 0.4101, 0.4499], ["O", 0.7934, 0.1713, 0.464], ["O", 0.3319, 0.9043, 0.8862], ["O", 0.5889, 0.7548, 0.4354], ["O", 0.3129, 0.6521, 0.8312], ["Mg", 0.4653, 0.8358, 0.8655], ["O", 0.6344, 0.925, 0.5266], ["O", 0.7159, 0.3651, 0.4722], ["O", 0.1902, 0.8052, 0.3463], ["Si", 0.6423, 0.7293, 0.2809], ["O", 0.9007, 0.3687, 0.6426], ["O", 0.5104, 0.1548, 0.3193], ["O", 0.0741, 0.6438, 0.4985], ["O", 0.4214, 0.7399, 0.3581], ["O", 0.3999, 0.3252, 0.2941], ["O", 0.774, 0.2608, 0.5554], ["O", 0.7686, 0.6583, 0.4393], ["O", 0.3831, 0.5859, 0.6628], ["O", 0.3166, 0.1258, 0.6413], ["O", 0.8293, 0.1611, 0.2924], ["O", 0.198, 0.8591, 0.6641], ["O", 0.6352, 0.085, 0.8687], ["Si", 0.6626, 0.8178, 0.5572], ["Si", 0.0134, 0.4584, 0.8319], ["O", 0.4866, 0.6357, 0.2632], ["O", 0.2366, 0.4398, 0.4927], ["O", 0.4485, 0.9547, 0.6329], ["O", 0.8633, 0.3148, 0.8334], ["Mg", 0.435, 0.8726, 0.5644], ["O", 0.2394, 0.3273, 0.712], ["Si", 0.3564, 0.0127, 0.6598], ["Si", 0.0421, 0.947, 0.7909], ["Si", 0.2668, 0.5132, 0.8712], ["O", 0.6763, 0.4417, 0.3251], ["Si", 0.258, 0.5964, 0.7746], ["O", 0.7144, 0.4434, 0.6517], ["O", 0.0453, 0.3786, 0.5642], ["Mg", 0.1943, 0.0963, 0.5796], ["O", 0.014, 0.5978, 0.821], ["Mg", 0.0192, 0.312, 0.3184], ["O", 0.971, 0.631, 0.626], ["O", 0.8011, 0.302, 0.3788], ["Si", 0.7857, 0.5532, 0.2828], ["O", 0.513, 0.459, 0.7034], ["Si", 0.3061, 0.9512, 0.8343], ["Si", 0.9135, 0.8173, 0.4363], ["O", 0.6433, 0.1685, 0.7749], ["O", 0.498, 0.4944, 0.4699], ["Si", 0.8616, 0.0411, 0.2716], ["Si", 0.7097, 0.2364, 0.5001], ["Si", 0.4342, 0.5675, 0.6064], ["Si", 0.7638, 0.9006, 0.8186], ["Si", 0.4752, 0.0764, 0.7713], ["O", 0.2709, 0.2569, 0.4423], ["O", 0.3034, 0.8871, 0.5045], ["Si", 0.5131, 0.3048, 0.325], ["O", 0.7876, 0.8753, 0.5967], ["Mg", 0.308, 0.9885, 0.322], ["O", 0.9219, 0.9235, 0.8312], ["O", 0.7174, 0.8927, 0.2627], ["Si", 0.3768, 0.4768, 0.7081], ["Si", 0.581, 0.8059, 0.3772], ["Si", 0.1304, 0.8069, 0.511], ["O", 0.1914, 0.5009, 0.3286], ["O", 0.6523, 0.973, 0.3832], ["O", 0.9194, 0.5366, 0.7183], ["O", 0.9342, 0.6347, 0.3111], ["O", 0.7935, 0.4604, 0.2376], ["O", 0.8704, 0.1357, 0.6146], ["O", 0.9854, 0.2189, 0.3872], ["O", 0.3356, 0.1303, 0.5316], ["O", 0.1463, 0.8909, 0.8112], ["Mg", 0.188, 0.296, 0.7869], ["Si", 0.739, 0.1616, 0.8202], ["Mg", 0.1917, 0.1531, 0.2867], ["O", 0.8802, 0.943, 0.4375], ["O", 0.9368, 0.0868, 0.2164], ["O", 0.1084, 0.8445, 0.568], ["O", 0.3419, 0.4982, 0.4002], ["Mg", 0.7395, 0.4366, 0.4061], ["O", 0.6424, 0.8307, 0.8586], ["O", 0.3804, 0.5646, 0.7563], ["O", 0.4885, 0.3126, 0.3859], ["Mg", 0.678, 0.1331, 0.3383], ["H", 0.1742, 0.9433, 0.2392], ["H", 0.7683, 0.475, 0.2047], ["H", 0.0954, 0.2646, 0.2335], ["H", 0.8722, 0.0648, 0.1892], ["H", 0.5881, 0.1305, 0.8831], ["H", 0.6323, 0.6836, 0.8826], ["H", 0.5722, 0.5229, 0.8752], ["H", 0.4584, 0.5942, 0.9159]]}, "structure_after_r2scan": {"lattice_angstrom": [[11.0, 0.0, 0.0], [-5.5, 9.526, 0.0], [0.0, 0.0, 26.845]], "sites_fractional": [["Mo", 0.2389, 0.7106, 0.0629], ["S", 0.906, 0.3775, 0.0042], ["S", 0.905, 0.3766, 0.1209], ["Mo", 0.406, 0.0435, 0.062], ["S", 0.0728, 0.71, 0.0042], ["S", 0.0724, 0.7112, 0.1208], ["Mo", 0.2401, 0.2109, 0.0617], ["S", 0.9056, 0.8768, 0.004], ["S", 0.9067, 0.8775, 0.1205], ["Mo", 0.4057, 0.544, 0.0628], ["S", 0.0727, 0.2112, 0.0038], ["S", 0.0753, 0.2113, 0.1197], ["Mo", 0.5721, 0.8766, 0.0629], ["S", 0.2365, 0.5424, 0.0058], ["S", 0.2388, 0.5436, 0.1213], ["Mo", 0.5724, 0.3772, 0.0622], ["S", 0.2393, 0.0434, 0.0036], ["S", 0.2396, 0.044, 0.12], ["Mo", 0.7395, 0.711, 0.0627], ["S", 0.4064, 0.3785, 0.0038], ["S", 0.4057, 0.3766, 0.1205], ["Mo", 0.9067, 0.044, 0.0621], ["S", 0.5731, 0.7112, 0.005], ["S", 0.5727, 0.7104, 0.1211], ["Mo", 0.7391, 0.2111, 0.0622], ["S", 0.4061, 0.8759, 0.0042], ["S", 0.4057, 0.8777, 0.1208], ["Mo", 0.9063, 0.5439, 0.0626], ["S", 0.5726, 0.2107, 0.0037], ["S", 0.5719, 0.2103, 0.1202], ["Mo", 0.0726, 0.8772, 0.0621], ["S", 0.7401, 0.5445, 0.0044], ["S", 0.739, 0.5434, 0.1206], ["Mo", 0.0716, 0.3767, 0.0629], ["S", 0.7389, 0.0434, 0.0043], ["S", 0.7392, 0.0444, 0.12], ["Mg", 0.706, 0.9652, 0.4588], ["Si", 0.8852, 0.2782, 0.5926], ["Si", 0.2745, 0.5927, 0.3756], ["O", 0.1098, 0.1855, 0.5418], ["Mg", 0.9959, 0.044, 0.3776], ["Si", 0.1569, 0.3444, 0.5442], ["Si", 0.3801, 0.056, 0.4939], ["Si", 0.3224, 0.1803, 0.4063], ["O", 0.8247, 0.9484, 0.6895], ["O", 0.4885, 0.7157, 0.5828], ["O", 0.2159, 0.675, 0.7351], ["O", 0.2148, 0.1029, 0.3604], ["Si", 0.6201, 0.6447, 0.4658], ["Mg", 0.0306, 0.6752, 0.759], ["Si", 0.1158, 0.7505, 0.6165], ["O", 0.9636, 0.6021, 0.4045], ["O", 0.4124, 0.0647, 0.7164], ["O", 0.58, 0.5641, 0.8996], ["O", 0.0298, 0.8453, 0.4765], ["Si", 0.0212, 0.7223, 0.3581], ["O", 0.9684, 0.8287, 0.381], ["Mg", 0.3218, 0.4654, 0.2835], ["O", 0.5526, 0.5333, 0.6124], ["O", 0.1152, 0.0911, 0.7669], ["O", 0.2826, 0.3889, 0.8492], ["O", 0.7279, 0.6571, 0.2639], ["O", 0.3991, 0.9064, 0.7928], ["O", 0.3821, 0.1062, 0.8146], ["O", 0.1026, 0.4288, 0.7874], ["O", 0.787, 0.0477, 0.806], ["O", 0.2122, 0.6407, 0.4215], ["Mg", 0.3153, 0.7366, 0.6701], ["Mg", 0.1696, 0.1293, 0.6909], ["O", 0.1397, 0.3038, 0.2647], ["O", 0.6513, 0.7442, 0.3422], ["Si", 0.8022, 0.8113, 0.7198], ["O", 0.9507, 0.8265, 0.7431], ["O", 0.0403, 0.0411, 0.6344], ["O", 0.5418, 0.0956, 0.4988], ["Si", 0.0589, 0.5716, 0.4454], ["Si", 0.8693, 0.4879, 0.6636], ["O", 0.3769, 0.6152, 0.9132], ["O", 0.2304, 0.7061, 0.6015], ["O", 0.2285, 0.0179, 0.26], ["O", 0.3459, 0.0655, 0.4353], ["Si", 0.88, 0.0027, 0.6324], ["Si", 0.6288, 0.5239, 0.6631], ["O", 0.0961, 0.4556, 0.884], ["O", 0.7063, 0.7958, 0.7673], ["O", 0.6748, 0.7102, 0.5201], ["O", 0.9723, 0.0374, 0.3057], ["O", 0.7374, 0.6796, 0.6831], ["Si", 0.8882, 0.2681, 0.418], ["Si", 0.3246, 0.4181, 0.4523], ["O", 0.2878, 0.4309, 0.5839], ["O", 0.9924, 0.4071, 0.4491], ["O", 0.7868, 0.1685, 0.4641], ["O", 0.321, 0.8897, 0.8851], ["O", 0.5794, 0.7499, 0.4353], ["O", 0.3009, 0.6449, 0.8312], ["Mg", 0.4565, 0.8193, 0.8701], ["O", 0.6191, 0.9173, 0.5272], ["O", 0.7111, 0.364, 0.4717], ["O", 0.1813, 0.801, 0.3462], ["Si", 0.6334, 0.7273, 0.2806], ["O", 0.8929, 0.3652, 0.6415], ["O", 0.5009, 0.1517, 0.3192], ["O", 0.063, 0.6377, 0.4995], ["O", 0.4127, 0.7366, 0.3583], ["O", 0.3901, 0.3237, 0.2953], ["O", 0.7578, 0.2516, 0.5555], ["O", 0.7603, 0.6547, 0.4396], ["O", 0.3741, 0.5794, 0.6639], ["O", 0.3063, 0.12, 0.6418], ["O", 0.8198, 0.1569, 0.2923], ["O", 0.1905, 0.8555, 0.6656], ["O", 0.6244, 0.0706, 0.8707], ["Si", 0.6499, 0.8113, 0.5575], ["Si", 0.0034, 0.4467, 0.8341], ["O", 0.4766, 0.6353, 0.2636], ["O", 0.2309, 0.4378, 0.4935], ["O", 0.4392, 0.9492, 0.6333], ["O", 0.8556, 0.3008, 0.8373], ["Mg", 0.4198, 0.8613, 0.5655], ["O", 0.2303, 0.32, 0.7133], ["Si", 0.3491, 0.0093, 0.6606], ["Si", 0.0328, 0.9368, 0.7905], ["Si", 0.2614, 0.5104, 0.8717], ["O", 0.666, 0.4385, 0.3262], ["Si", 0.2452, 0.5859, 0.7751], ["O", 0.704, 0.4364, 0.6514], ["O", 0.0293, 0.3682, 0.5615], ["Mg", 0.1862, 0.0928, 0.58], ["O", 0.0014, 0.5843, 0.8222], ["Mg", 0.0078, 0.3105, 0.3188], ["O", 0.9613, 0.6279, 0.6283], ["O", 0.7947, 0.2992, 0.3785], ["Si", 0.7746, 0.5494, 0.2836], ["O", 0.504, 0.453, 0.7043], ["Si", 0.2962, 0.937, 0.833], ["Si", 0.9045, 0.814, 0.4373], ["O", 0.6351, 0.161, 0.7776], ["O", 0.4895, 0.4891, 0.4695], ["Si", 0.8535, 0.0389, 0.2705], ["Si", 0.7002, 0.2326, 0.4992], ["Si", 0.4215, 0.5587, 0.6073], ["Si", 0.7534, 0.8881, 0.8192], ["Si", 0.4673, 0.0693, 0.7718], ["O", 0.2603, 0.2526, 0.4423], ["O", 0.2927, 0.8805, 0.5053], ["Si", 0.5025, 0.3009, 0.3257], ["O", 0.7755, 0.8698, 0.5968], ["Mg", 0.2983, 0.9839, 0.3208], ["O", 0.9123, 0.9113, 0.8308], ["O", 0.7102, 0.8898, 0.2615], ["Si", 0.3674, 0.4698, 0.7091], ["Si", 0.5723, 0.8026, 0.3772], ["Si", 0.1196, 0.8008, 0.5122], ["O", 0.1795, 0.4994, 0.3301], ["O", 0.6432, 0.9697, 0.3836], ["O", 0.9055, 0.5249, 0.7195], ["O", 0.9224, 0.6327, 0.3122], ["O", 0.7821, 0.4542, 0.2393], ["O", 0.8586, 0.1299, 0.6146], ["O", 0.9764, 0.2134, 0.387], ["O", 0.3284, 0.1235, 0.5328], ["O", 0.1358, 0.8777, 0.8096], ["Mg", 0.1821, 0.2876, 0.789], ["Si", 0.7289, 0.1495, 0.8227], ["Mg", 0.1814, 0.1507, 0.2865], ["O", 0.8694, 0.9385, 0.4383], ["O", 0.93, 0.0889, 0.2157], ["O", 0.0989, 0.8385, 0.5693], ["O", 0.332, 0.4949, 0.4005], ["Mg", 0.7334, 0.4345, 0.4055], ["O", 0.6338, 0.8154, 0.8595], ["O", 0.3702, 0.5573, 0.7573], ["O", 0.4771, 0.3051, 0.3866], ["Mg", 0.669, 0.1298, 0.3381], ["H", 0.1856, 0.9562, 0.2323], ["H", 0.773, 0.4778, 0.2054], ["H", 0.0877, 0.2664, 0.234], ["H", 0.8664, 0.0656, 0.1879], ["H", 0.5799, 0.1166, 0.8868], ["H", 0.6198, 0.653, 0.881], ["H", 0.5285, 0.4911, 0.8753], ["H", 0.456, 0.5941, 0.9158]]}, "definitions": "The barrier for holes is the channel's valence edge less the insulator's, and that for electrons is the insulator's conduction edge less the channel's. By our own rule, the glass's valence edge passes over one filled level for every 20 anions, which in oxides usually puts it 0.2 to 0.7 eV under the highest, and with nitrogen can put it further. Its conduction edge passes over up to as many empty levels that are spread over fewer than ten atoms.", "run_times": ["r²SCAN and HSE06 on the channel in our DFT code, 2 runs (3 to 12 atoms): 8 to 30 s each on 16 vCPUs (AMD EPYC, Intel Xeon).", "melt, quench and vibrations of the glass with PET-MAD, 6 runs (119 atoms): 2,478 to 2,575 s each on 4 vCPUs (AMD EPYC).", "r²SCAN relaxation of the glass in our DFT code, 6 runs (119 atoms): 84 to 289 s each on 16 vCPUs (AMD EPYC).", "levels of the glass in our DFT code, once with HSE06 and twice with dielectric-dependent PBE0, 6 runs (119 atoms): 257 to 471 s each on 16 vCPUs (AMD EPYC, Intel Xeon).", "melt and quench of the film with PET-MAD, 16 runs (147 atoms): 1,114 to 2,959 s each on 4 vCPUs (AMD EPYC, Intel Xeon).", "relaxation of the sheet on the film with PET-MAD and D3, 16 runs (183 atoms): 528 to 905 s each on 4 vCPUs (AMD EPYC).", "r²SCAN+rVV10 relaxation of the stack in our DFT code, 16 runs (183 atoms): 61 to 139 s each on 16 vCPUs (AMD EPYC)."]}